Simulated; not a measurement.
{"property": "XPS core-level shifts at a defect", "host": "zinc-blende InP", "formula": "InP", "space_group": "F-43m", "defect": "C on a site of P next to Si on a site of In", "symbol": "C_P–Si_In(0)", "charge": 0, "series": ["Core-level shifts of Si in zinc-blende InP", "Core-level shifts of C in zinc-blende InP", "Core-level shifts of the host's atoms around a guest on a site of P next to Si on a site of In in zinc-blende InP"], "method": "Every value is calculated by DFT, and not measured, in the plane-wave PAW program VASP 6.6.1. The cell has 216 sites, on a lattice from r²SCAN in our DFT code, with one mean-value k-point, a cutoff of 410 eV and the PAW files C, In, P_GW and Si_GW. The In that gets a hole has In_d instead, whose d shell is in the valence, both with the hole and without, but not in the relaxation or the table of atoms. The start is the lowest state of this charge in an earlier search of many sites, shapes and spins, in r²SCAN and HSE06. Its relaxation is in the meta-GGA r²SCAN, as a closed shell. That state's bonds, charges and core levels are used to choose at most three atoms, within 5.5 Å of the defect. On that structure, r²SCAN, the screened hybrid HSE06 and the GGA PBEsol give each one's binding energy as the difference of two total energies (ΔSCF), without and with a whole core hole. Its electron leaves the cell, the valence electrons relax, and the atoms and the other core electrons are held. The hole has no spin, and there is no spin–orbit coupling. Such an energy holds a constant of the PAW file, so only its shift is given, from a reference in the same supercell. Our own code aligns each cell with the perfect one by its far atoms' core levels, and takes out the potential of a charged defect's images, as Kumagai and Oba's point charges (Phys. Rev. B 89, 195205) in the crystal's calculated static permittivity. Bader charges are from critic2, with the smooth valence density summed in the whole density's basins, so they can differ from all-electron ones. The warm-ups start from neutral atoms' density, which in a charged cell draws a harmless warning from VASP's mixer (BRMIX).", "definitions": "A positive shift is to a higher binding energy. It's that between two peaks of one sample, with one Fermi level, in the limit of few defects. A defect that moves the Fermi level also moves all the peaks together, which isn't counted. A charged defect's own potential is counted, with no screening by free carriers or by a nearby defect of the other sign. The initial-state part is from the Kohn–Sham core level in the ground state, and the screening part is the rest, which is negative where the electrons screen the hole better than at the reference. The final state is the one that an SCF with a closed shell reached, and there are no satellites, widths or intensities. Few atoms lie beside a dilute defect, so a shift doesn't show that its peak could be seen. A small v is a vacancy.", "lab_check": "This method missed its lab check, whose mark was a mean miss of 25%. On 36 shifts of a host's atom with one or two known bonds changed, r²SCAN's mean miss was 0.63 eV, or 56% of the measured shifts' mean size (59% in HSE06 and 52% in PBEsol). Of the 34 that were measured at 0.3 eV or more, it gave 33 the right sign and 1 almost no shift, but it gave the smaller shift of Si–H in silicon the wrong sign. All are lines of O, C, Si, Ge or As, so no metal's line was checked, and none was measured at a lone defect in a bulk crystal. They are of the same bond at a surface, at an interface or in a film, where its strain, screening and charge differ. Our shift was too large in 13 of the 14 where our defect was charged (mostly O–H), and too small in 15 of the 22 where it was neutral. On 6 shifts between two forms of a guest, mostly in heavily doped or implanted samples, r²SCAN's mean miss was 2.55 eV (89%), with every sign right. Most of that miss is from two shifts in SiO₂ between forms of opposite charge, which it made about 2.5 times too large.", "known_error": "In our tests in r²SCAN, a cell about twice as large moved 35 shifts at 16 charged defects by a mean 0.02 eV (1.5% of their mean size) and at most 0.08, and 12 shifts at 6 neutral ones by a mean 0.04 eV (6%) and at most 0.15, at a deep defect in silicon. A cutoff of 600 eV with harder PAW files for the light elements moved 20 shifts by a mean 0.01 eV (0.7%). Like atoms' core levels in the perfect cells differ by up to 0.04 eV, and mostly by under 0.01, so a shift of under 0.1 eV means little. Searching 61 defects again, with three times the random moves, found a lower state at 7 of their 183 stable charges (4%).", "notes": ["With one k-point, atoms that should be alike beside a deep defect in silicon can differ in their places and shifts, and the most shifted of them is the one given. This host's narrow gap probably gives it the same error.", "In our tests on a few gas molecules, the frozen core of this PAW file for Si made Si 2p shifts about 10% larger than all-electron ΔSCF's in PySCF with bonds to F or Cl, and about 20% with bonds to O."], "lines": [{"line": "Si 2p", "atom": "Si1", "which": "the defect's own Si", "neighbours_in_r²SCAN": "1 C at 1.87 Å and 3 P at 2.35 Å", "Bader_charge_in_r²SCAN_e": 2.03, "against": "the line of Si_In(+1) in the same crystal", "shift_eV": {"r²SCAN": -0.42, "HSE06": -0.41, "PBEsol": -0.38}, "agreement_between_methods": "The three methods agree on the sign. They span 0.04 eV, or 10% of their mean size.", "parts_in_r²SCAN_eV": {"initial_state": -0.48, "screening": 0.06}, "alignment_and_images_included_in_r²SCAN_eV": -0.2, "reference_sites_in_r²SCAN": [{"neighbours": "4 P at 2.30 Å"}]}, {"line": "C 1s", "atom": "C2", "which": "the defect's own C", "neighbours_in_r²SCAN": "1 Si at 1.87 Å and 3 In at 2.30 Å", "Bader_charge_in_r²SCAN_e": -1.59, "against": "the line of C_P(-1) in the same crystal", "shift_eV": {"r²SCAN": 0.65, "HSE06": 0.64, "PBEsol": 0.58}, "agreement_between_methods": "The three methods agree on the sign. They span 0.07 eV, or 11% of their mean size.", "parts_in_r²SCAN_eV": {"initial_state": 0.52, "screening": 0.13}, "alignment_and_images_included_in_r²SCAN_eV": 0.16, "reference_sites_in_r²SCAN": [{"neighbours": "4 In at 2.23 Å", "Bader_charge_e": -1.15}]}, {"line": "In 3d", "atom": "In5", "which": "the In whose bonds the defect changes most, or one of several such, which is on or near a site of its own, 2.3 Å from the nearest part of the defect", "neighbours_in_r²SCAN": "1 C at 2.30 Å and 3 P at 2.59 to 2.63 Å", "Bader_charge_in_r²SCAN_e": 0.9, "against": "the line of In in the perfect crystal", "shift_eV": {"r²SCAN": -0.04, "HSE06": -0.04, "PBEsol": -0.04}, "agreement_between_methods": "The three methods agree that it's within 0.1 eV of zero. They span 0.00 eV.", "parts_in_r²SCAN_eV": {"initial_state": -0.07, "screening": 0.03}, "alignment_and_images_included_in_r²SCAN_eV": -0.04, "reference_sites_in_r²SCAN": [{"neighbours": "4 P at 2.56 Å", "Bader_charge_e": 0.82}]}], "structure_in_r²SCAN": {"shape": "One Si lies 0.34 Å from a 4-fold site of In, with 1 C at 1.87 Å and 3 P at 2.35 Å. One C lies 0.35 Å from a 4-fold site of P, with 1 Si at 1.87 Å and 3 In at 2.30 Å. Those two atoms are 1.87 Å apart.", "largest_force_eV_per_Å": 0.02, "triplet_above_the_closed_shell_at_this_structure_and_k_point_eV": 1.63, "references": {"C_P(-1)": "One C lies on a 4-fold site of P, with 4 In at 2.23 Å.", "Si_In(+1)": "One Si lies on a 4-fold site of In, with 4 P at 2.30 Å."}, "primitive_cell_Å": ["2.9534 -2.9534 0.0000", "-2.9534 0.0000 -2.9533", "2.9534 2.9534 0.0000"], "supercell_matrix": [[-3, -6, -3], [-3, 0, 3], [-3, 0, -3]], "nearest_image_Å": 17.7}, "run_times": ["r²SCAN relaxation in VASP, with core levels and a triplet's single point, 3 runs (216 atoms): 880 to 3,104 s each on 16 vCPUs (AMD EPYC).", "r²SCAN relaxation of the perfect cell in VASP, with core levels (216 atoms): 463 s on 16 vCPUs (Intel Xeon).", "r²SCAN single point in VASP, and its Bader charges in critic2, 4 runs (216 atoms): 436 to 872 s each on 16 vCPUs (AMD EPYC, Intel Xeon).", "r²SCAN single points without a core hole and with each, in VASP, from a semilocal warm-up, 6 runs (216 atoms): 1,057 to 2,132 s each on 16 vCPUs (AMD EPYC, Intel Xeon).", "HSE06 single point without a core hole, in VASP, from a semilocal warm-up, 6 runs (216 atoms): 1,694 to 3,985 s each on 16 vCPUs (AMD EPYC, Intel Xeon).", "HSE06 single point with a core hole, in VASP, from a semilocal warm-up, 7 runs (216 atoms): 2,378 to 3,467 s each on 16 vCPUs (AMD EPYC, Intel Xeon).", "PBEsol single points without a core hole and with each, in VASP, from a semilocal warm-up, 6 runs (216 atoms): 444 to 960 s each on 16 vCPUs (AMD EPYC, Intel Xeon).", "PBEsol single point without a core hole, in VASP, from a semilocal warm-up (216 atoms): 196 s on 16 vCPUs (Intel Xeon)."]}